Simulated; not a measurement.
{"material": "NbRh₃ on InGaP₂(001)", "family": "metallic compounds on III–V and II–VI semiconductors", "design": {"semiconductor": "InGaP2", "face": "(001)", "contact": "NbRh3"}, "name": "NbRh₃ on InGaP₂(001)", "semiconductor": "InGaP2", "semiconductor_face": "(001)", "contact": "NbRh3", "contact_structure": "relaxed from COD 1539040", "contact_space_group": "Pm-3m", "spin": "none, so any magnetic order is left out", "terminating_element": null, "segregated_element": null, "method": "Periodic cells of alternating semiconductor and contact, each with two interfaces and its own orientation of the contact, which takes the strain. The learned potential PET-MAD chose each cell's endings and arrangement. Our DFT code then relaxed all but the semiconductor's middle in r²SCAN (PAW, 480 eV). A barrier joins r²SCAN's Fermi level to the bulk's HSE06 band edges through the electrostatic potential in that middle, with spin–orbit coupling in the valence edge. It and the interface energy are means of the cell's two interfaces. The interface energy is against the bulk semiconductor and the strained contact, whose strain energy is the learned potential's, at the chemical potentials given, which are in the middle of any range that is left free, and against the pure element for any added atoms. That with no reservoir has each cell at the potentials that favour it least, of those that the two crystals allow with the difference between the two mixed elements held as given. A relaxation has settled once its forces are under 0.12 eV/Å and the next step promises under 0.03 eV, or once they are under 0.35 eV/Å and two steps have gained under 0.03 eV.", "check_against_measurements": {"summary": "This method failed its comparison with measurements on such contacts. Against 47 published barriers of cleanly laid contacts on III–V crystals, nearly all pure metals and two on an antimony-covered face, it was 0.30 eV off (root mean square), and 0.19 eV too low on average. The difference between two contacts on one crystal was 0.22 eV off, which is worse than the 0.17 eV of predicting none, though the difference between two semiconductors under one metal did beat that. These compounds, the ordered alloys and interface energies are unchecked. So these values are this method's, and aren't known to be a real contact's.", "properties": {}}, "notes": ["every interface is clean and at 0 K; the search lets the outer 3 to 4 Å of each crystal mix, which for a reactive metal can take up most or all of the contact, as that may be only 11 Å thick", "the search is short and can miss the lowest arrangement, and the barriers have no image lowering or band bending", "the k-mesh is shifted to leave out the zone's centre, so states at a band's very edge aren't sampled; a negative barrier means that the Fermi level lies in the band, and its size is rough", "VASP supplied the band edges' small steps from the k-mesh to the true extrema, and the spin–orbit shift", "the two mixed elements' chemical potentials differ as the energies of formation of InP and GaP do, or as nearly as the contact allows", "InGaP₂ is an ordered crystal, which stands for the alloy with equal parts"], "caution": "Some of these results are doubtful; see the notes after them.", "electron_barrier_eV": 0.52, "hole_barrier_eV": 1.22, "hse06_band_gap_eV": 1.73, "interface_energy_J_per_m2": -0.31, "interface_energy_with_no_reservoir_J_per_m2": 0.25, "values_are": "means over the cells", "cells_without_a_result": 0, "barrier_standard_error_eV": 0.14, "barrier_standard_error_is": "from the 0.14 eV by which such a contact's cells usually scatter", "chemical_potentials_against_the_elements_eV": {"In": -0.35, "Ga": -0.64, "P": -0.35, "Nb": -1.15, "Rh": -0.38}, "cells": [{"contact_face": "(100)", "contact_strains_percent": [3.5, 3.5], "area_angstrom2": 64.1, "formula": "Ga16In16Nb12P36Rh44", "electron_barrier_eV": 0.52, "hole_barrier_eV": 1.22, "interface_energy_J_per_m2": -0.31, "rough_electron_barriers_at_the_semiconductors_upper_and_lower_faces_from_the_field_in_its_middle_eV": [0.6, 0.44], "k_mesh": [4, 4, 1], "largest_force_eV_per_angstrom": 0.038, "relaxation_settled": true, "thickest_mixed_layer_angstrom": 0.0, "contact_atoms": 56, "contact_atoms_over_3.6_angstrom_from_the_semiconductors": 32, "structure_from_the_learned_potential": {"lattice_angstrom": [[8.004, 0.0, 0.0], [0.0, 8.004, 0.0], [0.007, 3.984, 36.756]], "species": ["Rh", "Rh", "Rh", "Rh", "Nb", "Nb", "Nb", "Nb", "Rh", "Rh", "Rh", "Rh", "Rh", "Rh", "Rh", "Rh", "P", "P", "P", "P", "In", "In", "In", "In", "P", "P", "P", "P", "Ga", "Ga", "Ga", "Ga", "P", "P", "P", "P", "In", "In", "In", "In", "P", "P", "P", "P", "Ga", "Ga", "Ga", "Ga", "P", "P", "P", "P", "In", "In", "In", "In", "P", "P", "P", "P", "Ga", "Ga", "Ga", "Ga", "P", "P", "P", "P", "In", "In", "In", "In", "P", "P", "P", "P", "Ga", "Ga", "Ga", "Ga", "P", "P", "P", "P", "Rh", "Rh", "Rh", "Rh", "Rh", "Rh", "Rh", "Rh", "Nb", "Nb", "Nb", "Nb", "Rh", "Rh", "Rh", "Rh", "Rh", "Rh", "Rh", "Rh", "Rh", "Rh", "Rh", "Rh", "Nb", "Nb", "Nb", "Nb", "Rh", "Rh", "Rh", "Rh", "Rh", "Rh", "Rh", "Rh", "Rh", "Rh", "Rh", "Rh"], "cartesian_positions_angstrom": [[5.995, 4.004, -14.663], [5.996, 8.0, -14.663], [1.995, 3.998, -14.663], [1.993, 0.002, -14.663], [3.994, 6.001, -14.617], [-0.008, 1.999, -14.616], [3.984, 2.003, -14.616], [7.986, 6.005, -14.616], [7.992, 4.002, -12.748], [3.99, 8.004, -12.748], [7.992, 8.004, -12.746], [3.99, 4.002, -12.746], [1.989, 6.003, -12.716], [5.991, 2.001, -12.716], [5.991, 6.003, -12.71], [1.989, 2.001, -12.71], [1.988, 4.004, -11.576], [1.989, 8.002, -11.576], [5.989, 0.002, -11.576], [5.991, 4.0, -11.576], [6.01, 6.007, -9.867], [6.01, 2.005, -9.865], [2.008, 2.005, -9.867], [2.008, 6.006, -9.866], [4.008, 6.009, -8.336], [4.007, 2.007, -8.336], [0.006, 2.007, -8.336], [0.005, 6.009, -8.336], [0.003, 0.006, -7.022], [0.003, 4.008, -7.022], [4.005, 8.01, -7.021], [4.005, 4.008, -7.021], [6.006, 0.0, -5.729], [6.006, 4.002, -5.729], [2.004, 8.004, -5.729], [2.004, 4.002, -5.729], [6.003, 6.003, -4.164], [6.003, 2.001, -4.164], [2.001, 6.003, -4.164], [2.001, 2.001, -4.164], [8.004, 6.003, -2.616], [0.0, 2.001, -2.616], [4.002, 6.003, -2.616], [4.002, 2.001, -2.616], [0.0, 0.0, -1.308], [0.0, 4.002, -1.308], [4.002, 8.004, -1.308], [4.002, 4.002, -1.308], [6.003, 0.0, 0.0], [6.003, 4.002, 0.0], [2.001, 8.004, 0.0], [2.001, 4.002, 0.0], [6.003, 6.003, 1.549], [6.003, 2.001, 1.549], [2.001, 6.003, 1.549], [2.001, 2.001, 1.549], [8.004, 6.003, 3.098], [0.0, 2.001, 3.098], [4.002, 6.003, 3.098], [4.002, 2.001, 3.098], [0.0, 0.0, 4.406], [0.0, 4.002, 4.406], [4.002, 8.004, 4.406], [4.002, 4.002, 4.406], [6.004, -0.005, 5.72], [6.004, 3.996, 5.72], [2.002, 7.999, 5.72], [2.001, 3.996, 5.72], [1.998, 5.998, 7.258], [6.0, 5.998, 7.258], [1.998, 1.996, 7.258], [6.0, 1.996, 7.258], [3.999, 5.988, 8.811], [8.0, 5.989, 8.811], [8.0, 1.987, 8.811], [3.998, 1.987, 8.811], [4.006, 3.987, 10.09], [4.006, 7.989, 10.09], [0.004, 3.987, 10.09], [0.004, 7.989, 10.09], [6.002, 7.985, 11.544], [2.0, 3.983, 11.544], [6.003, 3.98, 11.544], [2.001, 7.982, 11.544], [4.001, 3.981, 12.71], [4.0, 7.983, 12.711], [-0.001, 7.983, 12.71], [-0.002, 3.981, 12.711], [6.002, 5.983, 12.743], [2.0, 1.981, 12.743], [6.002, 1.981, 12.746], [2.0, 5.983, 12.746], [3.992, 1.982, 14.62], [7.995, 5.984, 14.62], [3.998, 5.982, 14.621], [-0.004, 1.98, 14.621], [6.0, 3.983, 14.668], [6.002, 7.983, 14.668], [1.998, 7.986, 14.668], [2.0, 3.981, 14.668], [-0.002, 7.984, 16.514], [-0.002, 3.982, 16.513], [4.0, 7.984, 16.513], [4.0, 3.982, 16.514], [1.997, 5.984, 16.521], [1.997, 1.982, 16.522], [5.999, 5.984, 16.522], [5.999, 1.982, 16.521], [7.998, 5.985, 18.38], [7.999, 1.982, 18.38], [3.997, 5.984, 18.38], [3.996, 1.983, 18.38], [1.999, 7.986, 18.381], [1.999, 3.983, 18.381], [6.001, 7.985, 18.381], [6.001, 3.984, 18.381], [-0.001, 7.984, 20.24], [-0.001, 3.982, 20.239], [4.001, 7.984, 20.239], [4.001, 3.982, 20.24], [1.998, 5.984, 20.244], [1.998, 1.982, 20.248], [6.0, 5.984, 20.248], [6.0, 1.982, 20.244]]}, "structure_relaxed_in_r2scan": {"lattice_angstrom": [[8.004, 0.0, 0.0], [0.0, 8.004, 0.0], [0.009, 3.986, 36.731]], "species": ["Rh", "Rh", "Rh", "Rh", "Nb", "Nb", "Nb", "Nb", "Rh", "Rh", "Rh", "Rh", "Rh", "Rh", "Rh", "Rh", "P", "P", "P", "P", "In", "In", "In", "In", "P", "P", "P", "P", "Ga", "Ga", "Ga", "Ga", "P", "P", "P", "P", "In", "In", "In", "In", "P", "P", "P", "P", "Ga", "Ga", "Ga", "Ga", "P", "P", "P", "P", "In", "In", "In", "In", "P", "P", "P", "P", "Ga", "Ga", "Ga", "Ga", "P", "P", "P", "P", "In", "In", "In", "In", "P", "P", "P", "P", "Ga", "Ga", "Ga", "Ga", "P", "P", "P", "P", "Rh", "Rh", "Rh", "Rh", "Rh", "Rh", "Rh", "Rh", "Nb", "Nb", "Nb", "Nb", "Rh", "Rh", "Rh", "Rh", "Rh", "Rh", "Rh", "Rh", "Rh", "Rh", "Rh", "Rh", "Nb", "Nb", "Nb", "Nb", "Rh", "Rh", "Rh", "Rh", "Rh", "Rh", "Rh", "Rh", "Rh", "Rh", "Rh", "Rh"], "cartesian_positions_angstrom": [[5.992, 4.0, -14.653], [5.992, 8.001, -14.653], [1.99, 3.998, -14.653], [1.989, -0.002, -14.653], [3.989, 6.001, -14.61], [-0.013, 1.999, -14.61], [3.991, 1.999, -14.61], [7.994, 6.001, -14.61], [7.993, 4.0, -12.755], [3.991, 8.002, -12.755], [7.993, 8.002, -12.754], [3.991, 4.0, -12.754], [1.991, 6.001, -12.72], [5.993, 1.999, -12.72], [5.993, 6.001, -12.72], [1.991, 1.999, -12.72], [1.988, 4.0, -11.587], [1.989, 8.002, -11.587], [5.99, -0.002, -11.587], [5.991, 4.0, -11.587], [6.004, 6.002, -9.889], [6.004, 2.0, -9.889], [2.002, 2.0, -9.889], [2.002, 6.002, -9.889], [4.002, 6.002, -8.344], [4.003, 2.0, -8.344], [0.0, 2.0, -8.344], [0.0, 6.002, -8.344], [0.0, -0.0, -7.032], [0.0, 4.002, -7.032], [4.002, 8.004, -7.032], [4.002, 4.002, -7.032], [6.003, 0.0, -5.72], [6.003, 4.002, -5.72], [2.001, 8.004, -5.72], [2.001, 4.002, -5.72], [6.003, 6.003, -4.164], [6.003, 2.001, -4.164], [2.001, 6.003, -4.164], [2.001, 2.001, -4.164], [8.004, 6.003, -2.616], [0.0, 2.001, -2.616], [4.002, 6.003, -2.616], [4.002, 2.001, -2.616], [0.0, 0.0, -1.308], [0.0, 4.002, -1.308], [4.002, 8.004, -1.308], [4.002, 4.002, -1.308], [6.003, 0.0, 0.0], [6.003, 4.002, 0.0], [2.001, 8.004, 0.0], [2.001, 4.002, 0.0], [6.003, 6.003, 1.549], [6.003, 2.001, 1.549], [2.001, 6.003, 1.549], [2.001, 2.001, 1.549], [8.004, 6.003, 3.098], [0.0, 2.001, 3.098], [4.002, 6.003, 3.098], [4.002, 2.001, 3.098], [0.0, 0.0, 4.406], [0.0, 4.002, 4.406], [4.002, 8.004, 4.406], [4.002, 4.002, 4.406], [6.003, -0.005, 5.718], [6.003, 3.998, 5.718], [2.001, 8.0, 5.718], [2.001, 3.998, 5.718], [1.999, 5.998, 7.276], [6.001, 5.998, 7.276], [1.999, 1.996, 7.276], [6.001, 1.996, 7.276], [4.0, 5.992, 8.831], [8.002, 5.992, 8.831], [8.001, 1.99, 8.831], [4.0, 1.99, 8.831], [4.003, 3.991, 10.118], [4.003, 7.993, 10.118], [0.0, 3.991, 10.118], [0.001, 7.993, 10.118], [6.001, 7.986, 11.548], [1.999, 3.984, 11.548], [6.001, 3.985, 11.548], [1.999, 7.987, 11.549], [4.0, 3.986, 12.722], [4.0, 7.988, 12.721], [-0.002, 7.988, 12.722], [-0.002, 3.986, 12.721], [6.0, 5.986, 12.754], [1.998, 1.984, 12.754], [6.0, 1.984, 12.753], [1.998, 5.986, 12.753], [4.001, 1.983, 14.602], [8.003, 5.985, 14.602], [4.0, 5.986, 14.602], [-0.002, 1.984, 14.602], [6.001, 3.985, 14.644], [6.001, 7.986, 14.644], [1.999, 7.987, 14.644], [1.999, 3.984, 14.644], [-0.002, 7.986, 16.5], [-0.002, 3.984, 16.5], [4.0, 7.986, 16.5], [4.0, 3.984, 16.5], [1.999, 5.985, 16.5], [1.999, 1.983, 16.5], [6.001, 5.985, 16.5], [6.001, 1.983, 16.5], [8.001, 5.985, 18.363], [8.002, 1.983, 18.363], [4.0, 5.985, 18.363], [3.999, 1.983, 18.363], [1.999, 7.986, 18.362], [1.999, 3.984, 18.362], [6.001, 7.986, 18.362], [6.001, 3.984, 18.362], [-0.002, 7.986, 20.229], [-0.002, 3.984, 20.229], [4.0, 7.986, 20.229], [4.0, 3.984, 20.229], [1.999, 5.984, 20.232], [1.999, 1.982, 20.232], [6.001, 5.985, 20.232], [6.001, 1.982, 20.232]]}}], "notes_on_the_results": {"notes": ["in cell 1 the two interfaces together are rich in the semiconductor's anions, as the search could choose among a face's endings and add atoms; a real contact with fewer to draw on could have another barrier", "a negative interface energy may mean that the two crystals gain by reacting, or may come from where a free chemical potential was put in its range. The barrier is that of the arrangements found, and another search could give a different one", "the search could add or remove atoms at the chemical potentials given, as if from a reservoir, and the interface energy includes what that gained; had the two crystals been their only source, with pure elements left over or the alloy's proportions shifted, the same cells would give 0.25 J/m², or less if those elements reacted in turn", "along (001) this ordered alloy is a stack of pure planes, and the search tried only three of each face's four endings, so which parent compound's layer meets the contact, and a surplus of up to a plane, may come from that limit or from only a slight preference"]}, "run_times": ["structure search with the learned potential PET-MAD, 4 runs (124 to 154 atoms): 843 to 1,078 s each on 16 vCPUs (AMD EPYC).", "r²SCAN relaxation in our DFT code (124 atoms): 76 s on 16 vCPUs (AMD EPYC).", "r²SCAN single point in our DFT code (124 atoms): 1,522 s on 16 vCPUs (Intel Xeon)."]}